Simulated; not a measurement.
{"formula": "Bi4I", "space_group": "C2/m", "property": "relaxed structure and formation energy", "method": {"name": "r²SCAN+rVV10", "program": "dft", "known_error": "On crystals of molecules or chains in our tests, it missed measured formation enthalpies by 0.07 eV per atom and volumes by 3% on average. Its competing phases and elements may have used any of our builds. Put on one zero, their energies agreed within 0.13 meV per atom in nine of ten, but about one magnetic run in fifty ended in another state."}, "notes": ["A learned potential took the relaxation's first steps, and DFT finished it. No distortion of lower symmetry was looked for, except any that an order of spins or orbitals brings, so the crystal may be unstable against one.", "The hull is built from a list of measured and predicted phases of these elements, in the same method. Most of those were relaxed by a learned potential and then loosely by DFT, which in a few left the potential's cell as it was.", "Without spin–orbit coupling, which lowers free atoms of Tl, Pb, Bi and Po, the cohesive energy is too high.", "The states at the Fermi level are averaged over about 0.1 eV.", "A label such as Bi1 counts that element's sites, in the structure's order.", "Our list of phases has no other structure of this formula, so none was compared."], "values": {"formation_energy_eV_per_atom": -0.121, "energy_above_hull_meV_per_atom": 16, "cohesive_energy_eV_per_atom": 2.45, "band_gap_eV": 0.0, "states_at_fermi_level_per_eV_per_atom": 0.28, "unenhanced_sommerfeld_coefficient_mJ_per_K2_per_mol_of_atoms": 0.66, "density_g_per_cm3": 8.59, "volume_Å3_per_atom": 37.24, "magnetic_order": "none", "formation_energy_with_spin_orbit_eV_per_atom": -0.12, "band_gap_with_spin_orbit_eV": 0.0, "states_at_fermi_level_with_spin_orbit_per_eV_per_atom": 0.32, "dimensions_of_bonding": 1, "is_polar": false, "nearest_neighbours_Å": {"Bi–Bi": 3.02, "Bi–I": 3.09}, "neighbours": {"Bi1, Bi2 and Bi8": "4 Bi (3 at 3.03 to 3.06 and 1 at 3.54 to 3.55 Å)", "Bi3 and Bi5": "3 Bi at 3.02 to 3.04 Å and 3 I at 3.62 to 3.74 Å", "Bi4": "2 Bi at 3.06 Å and 4 I (1 at 3.09, 1 at 3.13 and 2 at 3.65 Å) [BiI₄, all to one side, with angles of 74, 82, 87 and 166°]", "Bi6": "6 Bi (3 at 3.02 to 3.06 and 3 at 3.60 to 3.70 Å) [octahedron, uneven bonds, angles 73 to 98°]", "Bi7": "4 Bi (2 at 3.03, 1 at 3.06 and 1 at 3.60 Å) and 2 I at 3.73 Å", "I1 and I2": "6 Bi (1 at 3.09 to 3.13 and 5 at 3.62 to 3.74 Å)"}, "lowest_mixture_of_other_formulas": [{"formula": "Bi", "share_of_atoms": 0.733}, {"formula": "BiI3", "space_group": "R-3", "share_of_atoms": 0.267, "formation_energy_eV_per_atom": -0.513, "structure_is_from": "the Materials Project"}], "energy_above_that_mixture_meV_per_atom": 16}, "structure": {"cell": {"a": 26.132, "b": 4.4, "c": 13.337, "beta": 103.74}, "sites": [["Bi", "4i", 0.0145, 0, 0.1182], ["Bi", "4i", 0.08, 0, 0.3832], ["Bi", "4i", 0.1133, 0, 0.6178], ["Bi", "4i", 0.2108, 0, 0.1285], ["Bi", "4i", 0.3416, 0, 0.6303], ["Bi", "4i", 0.3697, 0, 0.8637], ["Bi", "4i", 0.4368, 0, 0.1324], ["Bi", "4i", 0.465, 0, 0.3686], ["I", "4i", 0.1804, 0, 0.8903], ["I", "4i", 0.2688, 0, 0.3629]], "relaxed_in": "r²SCAN+rVV10", "before_relaxation": {"source": "a calculated one from the Materials Project", "space_group": "C2/m", "cell": {"a": 26.502, "b": 4.454, "c": 13.408, "beta": 103.36}, "sites": [["Bi", "4i", 0.0135, 0, 0.1181], ["Bi", "4i", 0.0811, 0, 0.3825], ["Bi", "4i", 0.113, 0, 0.6165], ["Bi", "4i", 0.2108, 0, 0.1288], ["Bi", "4i", 0.3416, 0, 0.6304], ["Bi", "4i", 0.3683, 0, 0.8627], ["Bi", "4i", 0.4372, 0, 0.1329], ["Bi", "4i", 0.4637, 0, 0.3686], ["I", "4i", 0.1805, 0, 0.8919], ["I", "4i", 0.268, 0, 0.3611]]}}, "notes_on_the_results": {"notes": ["The values with spin–orbit coupling rest on a further run, with no atom moved. All the others leave it out. The coupling's change in the states at the Fermi level is only rough, above all near a band's edge, since its tetrahedra aren't corrected for the bands' curvature.", "Through their 3 I, Bi3 and Bi5 each share edges with 3 Bi, and corners with 9 Bi (Bi–I–Bi 72 to 177°). Through its 4 I, Bi4 shares edges with 5 Bi, and corners with 10 Bi (Bi–I–Bi 74 to 177°). Through its 2 I, Bi7 shares an edge with 1 Bi, and corners with 8 Bi (Bi–I–Bi 72 to 172°).", "The strongest bonds, judged by their lengths, form chains, and the shortest contact between those is Bi–Bi at 3.54 Å.", "The formation energy is relative to rhombohedral Bi and solid I₂.", "The relaxed crystal is itself among the listed phases, one from the Materials Project, and the Materials Project or the COD lists a sample in its space group.", "No moments survive from a start with parallel spins.", "Its electrons could fill whole bands, but these overlap the next by at least 0.90 eV."]}, "run_times": {"relaxation_and_ground_state": ["r²SCAN+rVV10 single point, 3 runs (20 atoms): from 11 s (60 k-points, light settings) to 19 s (60 k-points, spin-polarised, light settings) on 16 vCPUs (AMD EPYC), summing to 43 s.", "r²SCAN+rVV10 relaxation, 2 runs (20 atoms): 51 s (60 k-points, 9 steps) and 60 s (144 k-points, 6 steps) on 16 vCPUs (AMD EPYC).", "r²SCAN+rVV10 single point with band energies (20 atoms, 60 k-points, bands at 114 k-points): 52 s on 16 vCPUs (AMD EPYC).", "r²SCAN+rVV10 single point with density of states (20 atoms, 48 k-points, 384-point k-mesh for the density of states): 43 s on 16 vCPUs (AMD EPYC).", "r²SCAN+rVV10+SOC single point with density of states (20 atoms, 48 k-points, 384-point k-mesh for the density of states): 2.2 min on 16 vCPUs (AMD EPYC).", "Together these used 1.7 vCPU-hours."]}}